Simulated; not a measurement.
{"formula": "TlCrTiCl6", "space_group": "C2/c", "property": "electric field gradients and quadrupole couplings", "method": {"name": "r²SCAN+U+rVV10 (U = 1 eV on Cr and 1.4 eV on Ti)", "program": "dft", "known_error": "In our tests on 74 crystals, none a known magnet or with a U, 83 quadrupole couplings lay typically 10% from the measured ones, but small ones can be far off, and in four salts with nearly degenerate d orbitals Fe's Mössbauer splittings were mostly 1.6 to 3 times too large."}, "notes": ["The gradients are for atoms at rest. Vzz is the tensor's principal value of largest size. A coupling is the size of eQVzz/h, for the isotope's tabulated quadrupole moment Q (Stone, IAEA, INDC(NDS)-0833, 2021). A site's number counts its element's sites in the structure's order.", "Spin–orbit coupling is left out, which can move the gradients at and beside Tl. In our tests it moved some heavy elements' by next to nothing, and Bi's in Bi₂Se₃ by over half.", "We haven't compared a gradient at Tl with measurement, so the known error doesn't cover it.", "The gradients are those of the magnetic state, whose order, uneven filling of the orbitals or slight distortion can give a site a gradient or an asymmetry that the structure's symmetry forbids. Where it makes a site's atoms differ, the largest is given. An NQR line leaves out the hyperfine field of that order, which would split it.", "The remaining notes are on the crystal's structure and ground state.", "In our tests on five chlorides and bromides, the gap in r²SCAN with a U was up to 1.5 eV too narrow.", "r²SCAN+U+rVV10 can choose the wrong magnetic order, or give one to a crystal that really has none.", "With a U, an order of the d orbitals can distort a crystal far more than it really does."], "caution": "The crystal's structure or ground state is in some doubt; see the notes after the results.", "values": {"sites": {"Tl": {"Vzz_1e21_V_per_m2": -5.74, "asymmetry": 0.28}, "Cr": {"Vzz_1e21_V_per_m2": -6.66, "asymmetry": 0.1, "isotope": "53Cr", "quadrupole_coupling_size_MHz": 24.2, "highest_NQR_line_MHz": 12.1}, "Ti": {"Vzz_1e21_V_per_m2": 7.2, "asymmetry": 0.24, "isotope": "49Ti", "quadrupole_coupling_size_MHz": 43.0, "highest_NQR_line_MHz": 9.16}, "Cl1": {"Vzz_1e21_V_per_m2": -8.28, "asymmetry": 0.23, "Vzz_axis": "at 90° to its shortest bond (to Cr)", "isotope": "35Cl", "quadrupole_coupling_size_MHz": 16.4, "highest_NQR_line_MHz": 8.25}, "Cl2": {"Vzz_1e21_V_per_m2": 6.11, "asymmetry": 0.57, "Vzz_axis": "towards a neighbouring Ti", "isotope": "35Cl", "quadrupole_coupling_size_MHz": 12.1, "highest_NQR_line_MHz": 6.36}, "Cl3": {"Vzz_1e21_V_per_m2": -9.07, "asymmetry": 0.35, "Vzz_axis": "at 89° to its shortest bond (to Cr)", "isotope": "35Cl", "quadrupole_coupling_size_MHz": 17.9, "highest_NQR_line_MHz": 9.14}}}, "structure": {"cell": {"a": 6.637, "b": 10.809, "c": 13.805, "beta": 92.69}, "sites": [["Tl", "4a", 0, 0, 0], ["Cr", "4e", 0, 0.3233, 0.25], ["Ti", "4e", 0, 0.6622, 0.25], ["Cl", "8f", 0.1238, 0.4865, 0.3534], ["Cl", "8f", 0.1686, 0.2036, 0.862], ["Cl", "8f", 0.1881, 0.1686, 0.3427]], "relaxed_in": "r²SCAN+U+rVV10 (U = 1 eV on Cr and 1.4 eV on Ti)", "starting_structure": "a calculated one from the Alexandria database"}, "ground_state": {"method": "r²SCAN+U+rVV10", "program": "dft", "energy_above_hull_meV_per_atom": 28, "magnetic_order": "ferromagnetic", "kind_of_order_is_decided_in_this_method": false}, "notes_on_the_results": {"notes": ["By Löwdin's projections, Cl1's p orbital along the axis of Vzz holds 1.93 electrons, and the two across it 1.78 each on average; Cl2's p orbital along the axis of Vzz holds 1.74 electrons, and the two across it 1.87 each on average; Cl3's p orbital along the axis of Vzz holds 1.93 electrons, and the two across it 1.78 each on average. These counts move charge from anions to cations, so they compare only between sites with like neighbours, and to about 0.03 electron. In our tests an imbalance of under 0.2 electron followed the gradient poorly.", "The remaining notes are on the crystal's structure and ground state.", "The crystal's relaxation began in space group P-31c with 18 atoms in the primitive cell, and didn't keep that symmetry.", "The magnetic order is undecided, since the lowest states are too close to rank with confidence.", "The gap depends on the order: in r²SCAN+U+rVV10 and on the same k-points, another state, with opposed spins and no net moment, has a gap that is 0.11 eV wider.", "The electrons with a U may settle in several states, and this is the lowest that a search found in this cell."]}, "run_times": {"this_property": ["r²SCAN+U+rVV10 single point with electric field gradients (18 atoms, 144 k-points, spin-polarised): 70 s on 16 vCPUs (Intel Xeon).", "r²SCAN+U+rVV10 single point (18 atoms, 144 k-points, spin-polarised): 2.0 min on 16 vCPUs (Intel Xeon).", "Together these used 51 vCPU-minutes."]}}